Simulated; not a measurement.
{"formula": "BaCo(CO3)F2", "space_group": "P6_3", "property": "Bader charges", "method": {"name": "r²SCAN+U (U = 2.3 eV on Co), with Bader's analysis of the density", "program": "our DFT code", "known_error": "In our tests on over 100 crystals, our DFT code's and VASP's mean charges of an element differed by 0.01 e in the median, and by about 0.3 e at most, in perchlorates, where our DFT code's match a calculation with all the electrons."}, "notes": ["A Bader charge is not an oxidation state: in a salt it's usually smaller, and in an alloy it also counts how the atoms share the space.", "Our own script averages the atoms' charges, and gives any maximum of the density on a bond between two like atoms of a non-metal or metalloid to those atoms.", "The remaining notes are on the crystal's structure and ground state.", "In our tests on oxides, the gap in r²SCAN with a U missed measured ones by 0.5 eV on average, and was about as often too wide as too narrow.", "r²SCAN+U can choose the wrong magnetic order, or give one to a crystal that really has none.", "With a U, an order of the d orbitals can distort a crystal far more than it really does."], "structure": {"cell": {"a": 4.866, "c": 9.827}, "sites": [["Ba", "2a", 0, 0, 0], ["Co", "2b", "1/3", "2/3", 0.248], ["C", "2b", "1/3", "2/3", 0.7585], ["O", "6c", 0.1082, 0.3768, 0.7583], ["F", "2b", "1/3", "2/3", 0.0482], ["F", "2b", "1/3", "2/3", 0.4575]], "relaxed_in": "r²SCAN+U (U = 2.3 eV on Co)", "starting_structure": "a calculated one from the Open Quantum Materials Database"}, "values": {"mean_charges_e": {"Ba": 1.73, "Co": 1.45, "C": 2.38, "O": -1.31, "F": -0.82}, "mean_basin_volumes_Å3": {"Ba": 22.8, "Co": 9.6, "C": 2.8, "O": 12.6, "F": 13.8}}, "ground_state": {"method": "r²SCAN+U", "program": "our DFT code", "energy_above_hull_meV_per_atom": 11, "magnetic_order": "antiferromagnetic"}, "notes_on_the_results": {"notes": ["The remaining notes are on the crystal's structure and ground state.", "The crystal's relaxation began in space group P6_3/m with 16 atoms in the primitive cell, and didn't keep that symmetry."]}, "run_times": {"this_property": ["Our DFT code, r²SCAN+U single point with Bader charges (32 atoms, 128 k-points, spin-polarised): 93 s on 16 vCPUs (AMD EPYC)."]}}